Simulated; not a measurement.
{"formula": "Lu0.5Bi0.5VO4", "space_group": "I4_1/a", "property": "random alloy", "of": {"alloy": "Lu1-xBixVO4", "x": 0.5}, "method": {"name": "r²SCAN on a special quasirandom cell of 120 atoms, at 0 K and without the entropy of mixing; the gap is HSE06's without spin–orbit coupling, self-consistent on one k-point, plus what a dense mesh adds in the end members, and with degenerate band edges averaged", "program": "The DFT code, and icet 4.0 for the arrangement", "known_error": "In our tests on 25 oxides of early transition metals to which it gave 2 to 4 eV, HSE06 missed the measured gap, mostly an edge of absorption, by 0.4 eV on average, and was usually too wide."}, "notes": ["In our tests two codes' mixing energies differed by up to 1.3 meV per atom, which here would be 0.03 eV in the interaction parameter.", "The distances are means over each shared site's 8 nearest atoms.", "The formation energy is relative to rhombohedral Bi, hcp Lu (ferromagnetic in r²SCAN, unlike the real metal; the moments lower that metal by about 25 meV per Lu atom), bcc V and O₂ molecules.", "Coordinates of k are in the reciprocal axes of the conventional cell."], "caution": "Some of these results are doubtful; see the notes after them.", "structure": {"origin_choice": 2, "cell": {"a": 5.045, "c": 11.312}, "sites": [[{"Lu": 0.5, "Bi": 0.5}, "4a", 0, 0.25, 0.125], ["V", "4b", 0, 0.25, 0.625], ["O", "16f", 0.1447, 0.0023, 0.2952]], "relaxed_in": "r²SCAN", "starting_structure": "one between the relaxed LuVO4 and BiVO4, both begun in the structure of LuVO4, which is a calculated one from the Materials Project"}, "values": {"band_gap_eV": 3.55, "band_gap_with_spin_orbit_eV": 3.4, "gap_type": null, "bowing_at_this_x_eV": null, "end_members_gaps_in_this_structure_eV": {"LuVO4": 4.18, "BiVO4": 3.29}, "mixing_energy_meV_per_atom": 6.4, "interaction_parameter_eV_per_shared_site": 0.154, "formation_energy_eV_per_atom": -2.665, "density_g_per_cm3": 7.08, "volume_Å3_per_atom": 11.99, "volume_above_vegards_law_percent": 0.0, "mean_nearest_neighbour_distances_Å": {"Lu–O": 2.34, "Bi–O": 2.43}}, "ground_state": {"method": "r²SCAN", "program": "dft", "energy_above_hull_meV_per_atom": 17}, "notes_on_the_results": {"notes": ["The valence top has only 32% of its weight near k = (0.32, 0.35, 0), unlike an end member's, so the gap counts as neither direct nor indirect. It may be narrower in a larger cell.", "The gap with spin–orbit coupling is HSE06's, less the 0.15 eV that the coupling takes from r²SCAN's gap in this cell.", "The bowing has no value, since a band edge is unlike the end members'. Taken as they stand, the gaps would give 2.41 eV.", "That figure is of the gap from near k = (0.32, 0.35, 0) to near k = (0.09, 0.5, 0), which is 5.02 eV in LuVO4 and 3.29 in BiVO4.", "Among measured and predicted phases the hull is of BiVO4 (I4_1/a) and LuVO4 (I4_1/amd), and lies 11 meV per atom below the end members in this structure, from which the mixing energy is taken.", "The structure is the supercell's average, in LuVO4's symmetry, and the atoms lie up to 0.14 Å from its sites. A learned potential took the relaxation's first steps, and DFT finished it.", "Another structure of this formula, one built by analogy with a form of SmBiV₂O₈, in space group I-4m2, lies 5 meV per atom below the crystal, which counts as a tie, and its volume is about 13% larger."]}, "run_times": {"this_property": ["r²SCAN single point, 2 runs (12 atoms): 8 s (288 k-points) and 9 s (75 k-points, spin-polarised) on 4 vCPUs.", "r²SCAN relaxation (12 atoms, 75 k-points, 6 steps): 7 s on 4 vCPUs (AMD EPYC).", "r²SCAN single point with band energies, 2 runs (12 atoms, 75 k-points): 4 s (bands at 3 k-points) and 7 s (bands at 80 k-points) on 4 vCPUs (AMD EPYC).", "The learned potential PET-OMat, first guess at the structure, which DFT may not use (12 atoms): 9 s on 4 vCPUs (Intel Xeon).", "r²SCAN single point, 5 runs (12 atoms): from 9 s (75 k-points, spin-polarised) to 12 s (256 k-points) on 4 vCPUs (Intel Xeon), summing to 52 s.", "r²SCAN relaxation, 3 runs (12 atoms): from 7 s (36 k-points, 2 steps) to 13 s (75 k-points, 7 steps) on 4 vCPUs (Intel Xeon), summing to 31 s.", "r²SCAN relaxation (120 atoms, 2×2×2 k-mesh, 5 steps): 2.4 min on 16 vCPUs (Intel Xeon).", "r²SCAN single point with band energies, 5 runs (12 atoms): from 5 s (10 k-points, bands at 5 k-points) to 12 s (75 k-points, bands at 60 k-points) on 4 vCPUs (Intel Xeon), summing to 45 s.", "r²SCAN single point with band energies (120 atoms, 1 k-point, bands at 15 k-points): 2.0 min on 16 vCPUs (Intel Xeon).", "The learned potential PET-MAD, relaxations of the shaken end members, with the choice of their supercell (120 atoms): 59 s on 4 vCPUs (AMD EPYC).", "HSE06 single point with band energies, 4 runs (12 atoms, bands at 5 k-points): from 19 s (75 k-points) to 29 s (10 k-points) on 16 vCPUs (Intel Xeon), summing to 1.7 min.", "icet and the learned potential PET-MAD, search for a special quasirandom structure, and its relaxation to start DFT from (120 atoms): 81 s on 4 vCPUs (AMD EPYC).", "r²SCAN+SOC single point with band energies, 2 runs (12 atoms, 10 k-points, bands at 5 k-points): 12 to 14 s each on 4 vCPUs (Intel Xeon).", "r²SCAN+SOC single point with band energies (120 atoms, 1 k-point, bands at 2 k-points): 1.8 min on 16 vCPUs (Intel Xeon).", "HSE06 single point with unfolded bands (120 atoms, 1 k-point, bands at 5 k-points): 2.1 h on 16 vCPUs (Intel Xeon).", "Together these used 36 vCPU-hours.", "Its runs, timed or not, include those on its pure end members."]}}